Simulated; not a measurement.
{"formula": "Sr2PN3", "space_group": "Cmce", "property": "effective masses", "method": {"name": "r²SCAN without spin–orbit coupling or phonons, as the bare bands' conductivity masses, averaged over each edge's carriers at 300 K", "program": "The DFT code and BoltzTraP2 26.3.1", "known_error": "In our tests against HSE06 with spin–orbit coupling, r²SCAN's mean masses were 8% off for the electrons of 12 semiconductors and 13% off for the holes of nine, which were mostly too light."}, "notes": ["A carrier's mass is the harmonic mean over directions.", "The distance to the next band is the least at one k-point, among the states within 0.1 eV of the edge.", "Coordinates of k are in the reciprocal axes of the conventional cell.", "The remaining notes are on the crystal's structure and ground state.", "The gap in r²SCAN is typically 20 to 30% too narrow, by our tests."], "structure": {"cell": {"a": 5.358, "b": 10.848, "c": 11.928}, "sites": [["Sr", "8f", 0, 0.0568, 0.1424], ["Sr", "8f", 0, 0.1395, 0.5756], ["P", "8f", 0, 0.2424, 0.3317], ["N", "8e", 0.25, 0.2801, 0.25], ["N", "8f", 0, 0.0946, 0.3591], ["N", "8f", 0, 0.165, 0.9387]], "relaxed_in": "r²SCAN", "starting_structure": "a calculated one from the Alexandria database"}, "values": {"electron_mass_mₑ": 0.56, "electron_masses_by_direction_mₑ": {"along b": 0.39, "along c": 0.55, "along a": 0.98}, "electron_density_of_states_mass_mₑ": 0.59, "effective_density_of_conduction_states_at_300_K_per_cm3": 1.1e+19, "conduction_bottom_at": "zone-boundary point k = (0, 1, 0)", "distance_to_the_next_conduction_band_eV": 0.14, "hole_mass_mₑ": 1.2, "hole_masses_by_direction_mₑ": {"along a": 0.75, "along b": 1.4, "along c": 2.3}, "hole_density_of_states_mass_mₑ": 1.4, "effective_density_of_valence_states_at_300_K_per_cm3": 3.9e+19, "valence_top_at": "Γ", "distance_to_the_next_valence_band_eV": 0.03}, "ground_state": {"method": "r²SCAN", "program": "dft", "energy_above_hull_meV_per_atom": 0, "magnetic_order": "none"}, "run_times": {"this_property": ["r²SCAN single point with band energies, 6 runs (24 atoms, 30 k-points): from 6 s (bands at 40 k-points) to 31 s (bands at 320 k-points) on 16 vCPUs (AMD EPYC), summing to 1.9 min.", "BoltzTraP2, band interpolation and Boltzmann transport (24 atoms, 8 bands, 534 irreducible k-points): 17 s on 4 vCPUs (AMD EPYC).", "Together these used 31 vCPU-minutes."]}}